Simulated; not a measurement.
{"formula": "CoF2", "space_group": "P4_2/mnm", "property": "relaxed structure and ground state", "method": {"name": "PBE0", "program": "dft", "in_general": "The crystal is relaxed with density functional theory in a plane-wave PAW code, using PBE0, a hybrid functional with a quarter of exact exchange, with spin. DFT starts from a learned potential's guess (PET-MAD or PET-OMat) where that lies near the starting structure, and from the starting structure too where the guess goes far. A few collinear magnetic orders are tried wherever a moment survives, and the relaxation keeps the starting symmetry unless such an order lowers it. All this is at 0 K, for perfectly ordered crystals, without zero-point energy, spin–orbit coupling, a Hubbard U or long-range dispersion forces. Here r²SCAN relaxes each crystal first and searches its magnetic orders. PBE0 then relaxes it again on a coarser k-mesh, and its energy is corrected to the usual mesh by the change that r²SCAN shows between the two. In HSE06, where we tested it, that leaves an error of about 2 meV per atom in an insulator, and up to 20 in a metal. Where both functionals give a crystal no moments and a gap of over 0.15 eV, and r²SCAN shows that the coarser mesh displaces its structure, that is corrected in the same way.", "caveats": ["The hcp Co that was compared keeps the crystal's symmetry. In our tests in HSE06, a state of its d orbitals with lower symmetry lay up to 0.11 eV per atom below that, though still above fcc Co."]}, "notes": ["The hcp Co that was compared keeps the crystal's symmetry. In our tests in HSE06, a state of its d orbitals with lower symmetry lay up to 0.11 eV per atom below that, though still above fcc Co."], "values": {"volume_Å3_per_atom": 11.79, "density_g_per_cm3": 4.55, "formation_energy_eV_per_atom": -2.535, "band_gap_eV": 5.85, "least_direct_gap_eV": 5.87, "magnetic_order": "antiferromagnetic", "net_spin_moment_μB_per_formula_unit": 0.0, "largest_atomic_spin_moment_μB": 2.65}, "structure": {"cell": {"a": 4.712, "c": 3.185}, "sites": [["Co", "2a", 0, 0, 0], ["F", "4f", 0.3041, 0.3041, 0]], "relaxed_in": "PBE0", "starting_structure": "a measured one from the Crystallography Open Database", "before_relaxation": {"space_group": "P4_2/mnm", "cell": {"a": 4.696, "c": 3.179}, "sites": [["Co", "2a", 0, 0, 0], ["F", "4f", 0.3034, 0.3034, 0]]}}, "measured": ["Measured at 293 K: a = 4.696 Å and c = 3.179 Å (O'Toole and Streltsov, Acta Crystallographica B, 2001; COD 2103614). The relaxed volume is 0.9% larger. In the measured cell, the relaxed fractional coordinates put every atom within 0.01 Å of its measured place."], "notes_on_the_results": {"notes": ["Relaxed CoF₂: space group P4_2/mnm, 6 atoms in the primitive cell, 11.79 Å³ per atom, 4.55 g/cm³", "Neighbours: Co has 6 F (2 at 2.03 and 4 at 2.06 Å) [CoF₆ octahedron, angles 79 to 101°]. F has 3 Co (1 at 2.03 and 2 at 2.06 Å). The shortest Co–Co distance is 3.19 Å.", "Formation energy: −2.535 eV per atom, from ferromagnetic fcc Co (space group Fm-3m; PBE0 puts this form 130 meV per atom lower than hcp Co) and F₂ molecules.", "Magnetism: antiferromagnetic, with no net moment. Spins are parallel out to 3.19 Å, and opposed in all of the Co–Co pairs at 3.69 Å and in none at 4.71 Å. The spins form alternating (100) layers, 2.4 Å apart. The moments within atomic spheres, whose radii are about 0.4 of each atom's shortest bond and so grow with it, are Co ±2.65 μB. r²SCAN searched the magnetic orders from ten collinear starts, and its best with opposed spins was then relaxed in PBE0, as were parallel spins. In PBE0 it lies 12.0 meV per Co below them. In r²SCAN itself, the best order with opposed spins lies 16.4 meV per Co below parallel spins.", "r²SCAN had relaxed the crystal to 11.54 Å³ per atom.", "Band gap (PBE0): 5.85 eV, indirect, from Z to A. The least direct gap is 5.87 eV, at R. On this structure r²SCAN's gap is 1.78 eV, and its least direct gap is 1.83 eV."]}, "run_times": {"this_calculation": ["r²SCAN single point, 21 runs: from 2 s (6 atoms, 90 k-points, light settings) to 10 s (24 atoms, 32 k-points, spin-polarised, light settings) on 4 vCPUs (AMD EPYC), summing to 92 s.", "r²SCAN relaxation (6 atoms, 175 k-points, spin-polarised, 6 steps): 5 s on 4 vCPUs (AMD EPYC).", "r²SCAN relaxation (6 atoms, 512 k-points, spin-polarised, 6 steps): 9 s on 16 vCPUs (AMD EPYC).", "PBE0 single point, 2 runs (6 atoms, 64 k-points, spin-polarised): 8 to 9 s each on 16 vCPUs.", "PBEsol+U single point, 4 runs (6 atoms, 54 k-points, spin-polarised): 3 s each on 4 vCPUs (AMD EPYC), summing to 12 s.", "PBEsol+U search for the lowest filling of the orbitals, 2 runs (6 atoms, 54 k-points, spin-polarised, light settings): 5 to 11 s each on 4 vCPUs (AMD EPYC).", "PBE0 single point, 2 runs (6 atoms, 64 k-points, spin-polarised): 15 to 21 s each on 16 vCPUs.", "PBE0 relaxation, 2 runs (6 atoms, 64 k-points, spin-polarised): 21 s (5 steps) and 22 s (7 steps) on 16 vCPUs (AMD EPYC).", "r²SCAN single point with band energies, 2 runs (6 atoms, 504 k-points, spin-polarised): 7 s (bands at 50 k-points) and 9 s (bands at 145 k-points) on 4 vCPUs (AMD EPYC).", "PBE0 single point with band energies (6 atoms, 175 k-points, bands at 5 k-points, spin-polarised): 40 s on 16 vCPUs (AMD EPYC).", "Together these used 48 vCPU-minutes."]}}